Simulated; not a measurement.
{"formula": "NaCeSn2Cl8", "space_group": "P-1", "property": "effective masses", "method": {"name": "r²SCAN+U without spin–orbit coupling or phonons, as the bare bands' conductivity masses, averaged over each edge's carriers at 300 K", "program": "The DFT code and BoltzTraP2 26.3.1"}, "notes": ["A carrier's mass is the harmonic mean over directions.", "The distance to the next band is the least at one k-point, among the states within 0.1 eV of the edge.", "A density-of-states mass is that of one band with both spins which would hold as many carriers.", "Spin–orbit coupling on its heavy atoms can change the masses markedly.", "The moments are held in their order, which a real crystal may have lost at 300 K. Another order, even of nearly the same energy, can halve or double a heavy mass.", "Values are capped at 50 mₑ. A heavier mass is only rough, and the interpolation's noise can make it far too light.", "These masses can depend strongly on the U, and with the same U two codes differed by a quarter in one of our tests. Real carriers in such a crystal may hop as small polarons, which are left out.", "Coordinates of k are in the reciprocal axes of the conventional cell.", "The remaining notes are on the crystal's structure and ground state.", "In our tests on UO₂, CeO₂ and CeF₃, the gap in r²SCAN+U was about 1 to 3 eV too narrow (against the measured gaps in Chen and Kaltsoyannis, J. Phys. Chem. C 126, 11426, 2022; Lukens et al., Chemical Science, 2023; and Itoh et al., Journal of Luminescence, 2009).", "r²SCAN+U can choose the wrong magnetic order, or give one to a crystal that really has none."], "caution": "Some of these results are doubtful; see the notes after them.", "structure": {"cell": {"a": 6.248, "b": 6.667, "c": 8.771, "alpha": 90.06, "beta": 88.71, "gamma": 89.62}, "sites": [["Na", "1a", 0, 0, 0], ["Ce", "1b", 0, 0, 0.5], ["Sn", "2i", 0.4875, 0.5026, 0.7619], ["Cl", "2i", 0.2071, 0.8132, 0.253], ["Cl", "2i", 0.2575, 0.8771, 0.738], ["Cl", "2i", 0.2517, 0.338, 0.4597], ["Cl", "2i", 0.2757, 0.333, 0.04]], "relaxed_in": "r²SCAN+U (U = 1 eV on Ce)", "starting_structure": "a calculated one from the Alexandria database"}, "values": {"electron_mass_mₑ": "over 50", "electron_masses_by_direction_mₑ": {"at 6° from [1−10]": "over 50", "at 10° from [110]": "over 50", "normal to the ab plane": "over 50"}, "electron_density_of_states_mass_mₑ": 22, "effective_density_of_conduction_states_at_300_K_per_cm3": 2.6e+21, "conduction_bottom_at": "zone-boundary point k = (0.5, 0.5, 0.5)", "distance_to_the_next_conduction_band_of_its_spin_eV": 0.0, "distance_to_the_conduction_bottom_of_the_other_spin_eV": 0.8, "hole_mass_mₑ": "over 50", "hole_masses_by_direction_mₑ": {"at 7° from the normal to the bc plane": "over 50", "at 12° from b": "over 50", "at 10° from c": "over 50"}, "hole_density_of_states_mass_mₑ": 21, "effective_density_of_valence_states_at_300_K_per_cm3": 2.5e+21, "valence_top_at": "zone-boundary point k = (0, 0.5, −0.5)", "distance_to_the_next_valence_band_of_its_spin_eV": 0.6, "distance_to_the_valence_top_of_the_other_spin_eV": 0.59}, "ground_state": {"method": "r²SCAN+U", "program": "dft", "energy_above_hull_meV_per_atom": 51, "magnetic_order": "ferromagnetic", "kind_of_order_is_decided_in_this_method": false}, "notes_on_the_results": {"notes": ["Electrons, whose edge lies at the zone-boundary point k = (0.5, 0.5, 0.5): 52 mₑ at 6° from [1−10], 71 at 10° from [110] and 300 normal to the ab plane, with a harmonic mean of 81. Their density-of-states mass, that of one band with both spins which would hold as many carriers as all their valleys do, is 21.9 mₑ. At the edge's own wavevector, the next band of its spin lies 0.02 eV higher. Among the states within 0.1 eV of the edge, that vertical distance falls to zero. The other spin's edge lies about 0.80 eV higher.", "The valence band comes within 0.02 eV of its top at the zone-boundary point k = (0.5, 0.5, 0.5) too.", "Holes, whose edge lies at the zone-boundary point k = (0, 0.5, −0.5): 2000 mₑ at 7° from the normal to the bc plane, 12000 at 12° from b and 57000 at 10° from c, with a harmonic mean of 4900. Their band comes within 0.02 eV of that edge at the zone-boundary point k = (0.5, 0.5, 0.5), where the gap counts as direct. Their density-of-states mass, that of one band with both spins which would hold as many carriers as all their valleys do, is 21.2 mₑ. At the edge's own wavevector, the next band of its spin lies 0.60 eV lower. Among the states within 0.1 eV of the edge, that vertical distance is no smaller. The other spin's edge lies about 0.59 eV lower.", "HSE06 puts the conduction bottom at zone-boundary point k = (0, 0.5, 0), so the electrons' masses may differ from these.", "HSE06 puts the valence top in the other spin, so the holes' masses may differ from these.", "The gap of these bands, 2.13 eV, is well under HSE06's, 4.08, so their edges may be other states than the real ones, or have other shapes.", "The conduction band may be cerium's 4f, which r²SCAN misplaces.", "A check of the slopes at some points suggests that the interpolation makes the electrons about 11% too heavy.", "The remaining notes are on the crystal's structure and ground state.", "The magnetic order is undecided, since the lowest states are too close to rank with confidence."], "on_the_method": {"known_error": "We have no test on magnets or on bands as narrow as its electrons' and holes', whose masses depend strongly on the functional and the U, and whose real carriers often hop as small polarons."}}, "run_times": {"this_property": ["r²SCAN+U single point with band energies, 5 runs (12 atoms, 120 k-points, spin-polarised): from 23 s (bands at 1 k-point) to 99 s (bands at 112 k-points) on 16 vCPUs, summing to 5.2 min.", "BoltzTraP2, band interpolation and Boltzmann transport (12 atoms, 4 bands, 146 irreducible k-points): 4 s on 4 vCPUs (AMD EPYC).", "Together these used 84 vCPU-minutes."]}}